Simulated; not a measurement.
{"formula": "Sc4CN", "space_group": "C2/m", "property": "magnetic ground state among collinear orders", "method": {"name": "r²SCAN", "program": "dft", "known_error": "On metals with no moment on V to Ni or in an f shell in our tests, it told rightly whether a magnet has a net moment or is an antiferromagnet in 4 of 7, gave moments to 7 of 18 that have no magnetic order, and made weak magnets' moments several times too large. Its competing phases and elements may have used any of our builds. Put on one zero, their energies agreed within 0.13 meV per atom in nine of ten, but about one magnetic run in fifty ended in another state."}, "caution": "Some of these results are doubtful; see the notes after them.", "values": {"magnetic_order": "none", "kind_of_order_is_decided_in_this_method": true, "net_moment_μB_per_formula_unit": 0.0}, "structure": {"cell": {"a": 10.98, "b": 3.276, "c": 5.663, "beta": 99.91}, "sites": [["Sc", "4i", 0.1127, 0, 0.3727], ["Sc", "4i", 0.3852, 0, 0.1302], ["C", "2a", 0, 0, 0], ["N", "2d", 0, 0.5, 0.5]], "relaxed_in": "r²SCAN", "starting_structure": "a calculated one from the Alexandria database"}, "ground_state": {"method": "r²SCAN", "program": "dft", "energy_above_hull_meV_per_atom": 7}, "notes_on_the_results": {"notes": ["The crystal's relaxation moved far from the starting structure.", "No lower state came from starting with parallel spins. The first, coarse run had moments, which died in the relaxation."]}}